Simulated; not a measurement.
{"material": "amorphous SiO₂/largely crystalline HfO₂ with an oxide layer of 50% Lu and 50% Tl", "family": "dipole layers between amorphous silica and largely crystalline hafnia", "design": {"dopant": "Tl", "codopant": "Lu", "share": 50}, "added_cations_1e14_per_cm2": {"Lu": 3.63, "Tl": 3.63}, "method": "Learned potentials made this structure. NEP89 quenched the two films, and PET-MAD relaxed them, and then, with every mass set to 25 u, melted the middle of the stack at 5000 K, held it at 3200 K for 4.5 ps, cooled it to 1400 K in 9 ps and then to 100 K, and relaxed it. r²SCAN at 500 eV (PAW, Γ point, dipole correction) then relaxed it for up to 12 steps, towards 0.12 eV/Å. Atoms tagged 0 stayed where the potentials put them, and those tagged 2 moved as one body. The undoped stacks' and crystalline oxides' values were calculated beforehand in the DFT code, with the same PAW files. A threshold shift is the vacuum step of a blank, which is the same stack with a layer of HfO₂, less this stack's.", "check_against_measurements": "This method missed its check: for six elements, differences between mean shifts were 0.32 V off, where 0.25 was allowed and predicting no change gives 0.44. That supports a large change's direction, and not its size. The other quantities are unchecked. No measured shift was compared for Lu. No measured shift was compared for Tl.", "limits": "There is no silicon channel, gate metal or fixed charge, and the layer was put at the interface by hand. The potentials have no explicit long-range electrostatics. PET-MAD's energies favour large dipoles more than r²SCAN's do, so it probably exaggerates differences between layers. The slab's free faces can set its gap. The melt's height is fixed by an assumed volume for each oxide, which the added thickness mostly repeats.", "note": "This is one small glass. Its step scatters from glass to glass by 0.6 to 1.2 V, depending on the layer, so only the mean of many is a prediction. A state's shares are as the DFT code divides it among the atoms, and another division would give other shares.", "zero_of_the_shifts": "The blank only adds HfO₂ to HfO₂, which should shift nothing, yet its vacuum step lies 0.26 ± 0.05 V from that of the stack with no layer, for an unknown cause. So the zero of these shifts is unsure by about that much, and those from the blank were mostly more negative than the measured ones.", "threshold_shift_of_all_cells_V": {"mean": -0.734, "standard_error": 0.084, "cells": 125, "mean_from_the_stack_with_no_layer": -0.454}, "r2SCAN": {"vacuum_step_hafnia_less_silica_eV": -0.194, "slab_gap_eV": 3.658, "highest_filled_state_shares": {"O": 0.95, "Si": 0.0, "Hf": 0.05, "Tl": 0.0, "Lu": 0.0}, "lowest_empty_state_shares": {"O": 0.37, "Si": 0.02, "Hf": 0.02, "Tl": 0.55, "Lu": 0.03}, "threshold_shift_V": -1.424, "largest_force_left_eV_per_angstrom": 0.103, "dopants": {"Lu": {"effective_coordination_number": 4.42, "oxygen_bond_angstrom": 2.136, "share_of_its_oxygens_on_Si": 0.62, "share_of_its_oxygens_on_Hf": 0.38}, "Tl": {"effective_coordination_number": 3.96, "oxygen_bond_angstrom": 2.675, "share_of_its_oxygens_on_Si": 0.73, "share_of_its_oxygens_on_Hf": 0.33}}, "Si_O_Si_bridges": 43, "oxygens_on_one_Si": 10, "O_O_bonds": 0}, "structure_from_the_learned_potentials": {"cell_angstrom": [10.5, 10.5, 29.0], "elements": "O O O O Si O Si O O O O O Si O O Si Si Si O Si Si O O O Si O Si O O Si O O O Si O O O O O Si Si O O Si O O O O O Si Si O O O O O O Si Si O Si O O O Si Si O O Si O O Si O O Hf Hf O O O O O O O O O Hf Hf O Hf O Hf Hf Hf Hf O O Hf O Hf O O O O O O O O Hf Hf O Hf Hf Hf O O O Hf O O O O O O Hf O Hf O O O O O O Hf Hf O O O Hf O O O O Hf Hf Tl O Lu Lu O O O O Lu Tl O Tl Lu O Tl O", "tags": "1011000011011110101110010000111011011111000100010111010000001110010100101121121211222112121112222122121112122222112222212112111112122121111222121111111111111111", "positions_angstrom": [[3.357, 4.317, 13.359], [8.443, 6.073, 7.793], [6.116, 3.8, 11.846], [6.183, 0.396, 11.924], [9.724, 2.888, 8.274], [2.887, 0.908, 7.978], [4.263, 3.494, 6.946], [10.034, 6.24, 5.783], [9.672, 7.214, 13.5], [3.959, 9.135, 12.387], [4.219, 4.968, 6.28], [9.272, 6.322, 10.678], [3.309, 1.844, 9.228], [5.232, 7.376, 10.063], [6.142, 4.219, 14.465], [7.697, 0.242, 5.804], [0.604, 10.376, 13.03], [8.454, 5.959, 6.16], [6.895, 2.144, 9.933], [0.487, 0.939, 10.244], [3.667, 5.584, 12.435], [3.634, 6.554, 8.141], [2.22, 6.694, 5.977], [0.918, 8.379, 15.233], [1.938, 1.7, 6.892], [7.77, 4.581, 5.569], [6.352, 8.117, 6.063], [4.83, 7.526, 5.919], [7.553, 4.591, 9.769], [6.066, 0.87, 10.402], [8.612, 3.027, 11.793], [3.028, 2.708, 6.19], [8.895, 8.787, 8.994], [8.827, 5.464, 9.294], [8.655, 2.882, 7.087], [9.749, 1.739, 9.502], [2.65, 7.823, 10.412], [1.322, 9.071, 12.382], [1.936, 1.793, 10.164], [7.374, 3.402, 10.873], [7.491, 9.409, 8.447], [9.236, 10.458, 5.36], [0.541, 7.594, 7.878], [9.888, 8.426, 14.671], [6.641, 9.567, 5.331], [3.904, 3.24, 8.539], [10.012, 4.357, 8.909], [6.544, 9.964, 9.661], [6.643, 8.289, 7.646], [3.791, 6.784, 9.77], [6.349, 4.911, 13.04], [0.156, 0.917, 11.84], [7.672, 0.173, 7.438], [2.721, 6.876, 12.932], [0.144, 10.117, 7.645], [0.609, 8.67, 5.476], [5.844, 3.1, 6.775], [0.024, 8.908, 8.726], [0.727, 7.261, 6.277], [7.322, 1.73, 5.252], [8.664, 6.857, 12.222], [0.648, 9.813, 9.933], [3.522, 5.47, 10.792], [1.306, 0.767, 5.72], [0.179, 10.134, 6.015], [2.658, 8.276, 11.998], [0.671, 2.4, 7.693], [7.765, 8.128, 11.992], [3.73, 6.478, 6.544], [7.495, 7.1, 5.517], [4.477, 1.142, 10.096], [7.357, 3.101, 6.158], [7.522, 1.849, 19.907], [3.64, 1.817, 16.145], [7.408, 7.102, 23.32], [1.182, 3.6, 19.6], [10.222, 7.029, 18.114], [8.556, 1.852, 23.748], [2.257, 1.816, 19.797], [8.882, 3.604, 21.935], [7.81, 0.177, 18.0], [7.552, 8.809, 19.642], [3.305, 5.348, 23.746], [0.908, 3.599, 21.742], [0.869, 8.852, 23.701], [1.107, 0.08, 19.585], [8.96, 1.853, 18.503], [8.557, 8.85, 23.748], [6.356, 3.595, 19.574], [6.156, 3.604, 21.736], [3.794, 8.865, 18.365], [3.739, 1.89, 18.321], [1.11, 7.133, 19.577], [7.408, 3.602, 23.322], [3.311, 8.856, 23.745], [6.115, 8.854, 23.69], [4.747, 8.854, 22.215], [10.284, 0.129, 18.025], [9.999, 8.853, 22.226], [3.31, 1.853, 23.744], [7.814, 3.588, 18.066], [3.627, 3.602, 21.927], [8.895, 8.507, 15.951], [2.447, 7.125, 17.89], [2.46, 0.114, 17.968], [3.632, 7.103, 21.935], [4.984, 0.088, 18.176], [4.747, 1.854, 22.215], [7.411, 0.101, 23.322], [0.866, 1.854, 23.703], [9.999, 1.853, 22.227], [2.161, 3.601, 23.325], [6.422, 0.079, 19.577], [10.235, 8.867, 19.976], [8.88, 7.105, 21.93], [6.111, 5.353, 23.692], [2.161, 7.102, 23.326], [6.158, 7.101, 21.734], [0.91, 7.105, 21.741], [5.002, 5.316, 20.016], [3.631, 0.105, 21.928], [2.252, 5.412, 19.791], [5.047, 8.835, 20.076], [2.165, 0.102, 23.327], [2.294, 8.85, 19.778], [6.4, 7.082, 19.597], [2.559, 3.611, 18.085], [10.235, 1.809, 20.084], [5.001, 1.918, 20.02], [0.863, 5.357, 23.694], [5.048, 3.619, 17.972], [8.553, 5.355, 23.745], [4.744, 5.352, 22.217], [3.714, 5.338, 18.327], [6.115, 1.855, 23.689], [4.999, 7.135, 18.129], [10.25, 5.35, 20.105], [8.974, 5.307, 18.529], [7.536, 5.331, 19.935], [8.884, 0.102, 21.936], [0.909, 0.101, 21.746], [6.158, 0.102, 21.735], [8.996, 8.845, 18.144], [9.995, 5.356, 22.221], [3.9, 1.278, 12.874], [9.766, 9.835, 13.787], [4.254, 3.712, 15.275], [5.863, 8.653, 11.531], [3.647, 8.892, 16.187], [1.557, 0.668, 14.034], [5.224, 6.103, 12.765], [7.809, 5.594, 12.819], [2.57, 7.198, 15.736], [7.859, 1.482, 13.651], [7.732, 6.928, 17.958], [0.293, 3.914, 12.12], [2.442, 0.09, 15.863], [10.27, 3.591, 18.151], [6.561, 7.239, 15.775], [3.649, 5.428, 16.214]]}, "structure_after_r2SCAN": {"cell_angstrom": [10.5, 10.5, 29.0], "elements": "O O O O Si O Si O O O O O Si O O Si Si Si O Si Si O O O Si O Si O O Si O O O Si O O O O O Si Si O O Si O O O O O Si Si O O O O O O Si Si O Si O O O Si Si O O Si O O Si O O Hf Hf O O O O O O O O O Hf Hf O Hf O Hf Hf Hf Hf O O Hf O Hf O O O O O O O O Hf Hf O Hf Hf Hf O O O Hf O O O O O O Hf O Hf O O O O O O Hf Hf O O O Hf O O O O Hf Hf Tl O Lu Lu O O O O Lu Tl O Tl Lu O Tl O", "tags": "1011000011011110101110010000111011011111000100010111010000001110010100101121121211222112121112222122121112122222112222212112111112122121111222121111111111111111", "positions_angstrom": [[3.359, 4.157, 13.176], [8.443, 6.073, 7.793], [6.036, 3.786, 11.706], [6.117, 0.388, 11.929], [9.724, 2.888, 8.274], [2.887, 0.908, 7.978], [4.263, 3.494, 6.946], [10.034, 6.24, 5.783], [9.729, 7.104, 13.286], [3.853, 9.036, 12.446], [4.219, 4.968, 6.28], [9.242, 6.314, 10.59], [3.307, 1.845, 9.218], [5.181, 7.432, 10.088], [6.2, 4.103, 14.32], [7.697, 0.242, 5.804], [0.47, 10.335, 12.873], [8.454, 5.959, 6.16], [6.864, 2.083, 9.878], [0.47, 0.939, 10.167], [3.637, 5.477, 12.332], [3.634, 6.554, 8.141], [2.22, 6.694, 5.977], [0.86, 8.385, 14.984], [1.938, 1.7, 6.892], [7.77, 4.581, 5.569], [6.352, 8.117, 6.063], [4.83, 7.526, 5.919], [7.556, 4.519, 9.7], [6.039, 0.826, 10.397], [8.514, 2.964, 11.786], [3.028, 2.708, 6.19], [8.899, 8.797, 8.992], [8.811, 5.43, 9.262], [8.655, 2.882, 7.087], [9.714, 1.723, 9.453], [2.589, 7.779, 10.368], [1.241, 9.028, 12.278], [1.916, 1.807, 10.136], [7.324, 3.344, 10.809], [7.491, 9.409, 8.447], [9.236, 10.458, 5.36], [0.541, 7.594, 7.878], [9.833, 8.343, 14.417], [6.641, 9.567, 5.331], [3.904, 3.24, 8.539], [10.012, 4.357, 8.909], [6.545, 9.934, 9.668], [6.643, 8.289, 7.646], [3.776, 6.785, 9.753], [6.315, 4.855, 12.921], [0.04, 0.904, 11.72], [7.672, 0.173, 7.438], [2.626, 6.743, 12.834], [0.144, 10.117, 7.645], [0.609, 8.67, 5.476], [5.844, 3.1, 6.775], [0.024, 8.908, 8.726], [0.727, 7.261, 6.277], [7.322, 1.73, 5.252], [8.625, 6.804, 12.098], [0.694, 9.82, 9.89], [3.52, 5.432, 10.695], [1.306, 0.767, 5.72], [0.179, 10.134, 6.015], [2.578, 8.204, 11.954], [0.671, 2.4, 7.693], [7.727, 8.084, 11.933], [3.73, 6.478, 6.544], [7.495, 7.1, 5.517], [4.46, 1.092, 10.046], [7.357, 3.101, 6.158], [7.387, 1.569, 19.401], [3.622, 1.502, 15.701], [7.255, 6.805, 22.805], [1.02, 3.304, 19.09], [10.085, 6.726, 17.599], [8.403, 1.555, 23.233], [2.109, 1.518, 19.299], [8.729, 3.306, 21.42], [7.646, -0.109, 17.504], [7.399, 8.529, 19.17], [3.152, 5.051, 23.23], [0.755, 3.302, 21.227], [0.716, 8.554, 23.185], [0.956, -0.208, 19.094], [8.816, 1.562, 17.991], [8.404, 8.553, 23.233], [6.229, 3.305, 19.053], [6.003, 3.307, 21.22], [3.649, 8.562, 17.933], [3.593, 1.581, 17.853], [0.943, 6.839, 19.089], [7.255, 3.305, 22.806], [3.158, 8.558, 23.229], [5.962, 8.556, 23.174], [4.594, 8.557, 21.7], [10.126, -0.158, 17.555], [9.846, 8.555, 21.711], [3.158, 1.555, 23.229], [7.661, 3.287, 17.534], [3.474, 3.305, 21.412], [8.771, 8.318, 15.609], [2.301, 6.845, 17.466], [2.324, -0.19, 17.484], [3.479, 6.806, 21.42], [4.838, -0.217, 17.692], [4.594, 1.557, 21.699], [7.258, -0.196, 22.806], [0.714, 1.556, 23.188], [9.846, 1.556, 21.712], [2.008, 3.304, 22.81], [6.282, -0.204, 19.078], [10.087, 8.562, 19.481], [8.727, 6.808, 21.414], [5.958, 5.056, 23.177], [2.008, 6.805, 22.81], [6.005, 6.804, 21.218], [0.757, 6.808, 21.226], [4.865, 5.0, 19.513], [3.478, -0.192, 21.413], [2.086, 5.114, 19.329], [4.906, 8.544, 19.583], [2.013, -0.195, 22.811], [2.137, 8.568, 19.317], [6.276, 6.787, 19.11], [2.437, 3.324, 17.605], [10.093, 1.537, 19.568], [4.865, 1.648, 19.494], [0.71, 5.059, 23.178], [4.922, 3.348, 17.405], [8.4, 5.058, 23.229], [4.592, 5.055, 21.702], [3.544, 5.084, 17.902], [5.962, 1.558, 23.173], [4.861, 6.843, 17.672], [10.09, 5.049, 19.578], [8.825, 5.017, 17.999], [7.398, 5.024, 19.414], [8.731, -0.195, 21.42], [0.756, -0.196, 21.23], [6.006, -0.196, 21.22], [8.854, 8.572, 17.706], [9.842, 5.058, 21.705], [3.652, 1.429, 12.686], [9.623, 9.751, 13.56], [4.36, 3.472, 15.181], [5.802, 8.663, 11.609], [3.6, 8.515, 15.754], [1.365, 0.694, 13.864], [5.164, 6.036, 12.712], [7.764, 5.549, 12.685], [2.405, 6.914, 15.299], [7.726, 1.464, 13.71], [7.58, 6.652, 17.47], [0.189, 3.776, 12.279], [2.434, -0.254, 15.411], [10.129, 3.302, 17.617], [6.259, 7.262, 15.415], [3.52, 5.213, 15.822]]}, "run_times": ["melt and quench of 2 cells with the learned potential PET-MAD, 64 runs (160 atoms): 1,968 to 5,215 s each on 4 vCPUs (AMD EPYC, Intel Xeon).", "r²SCAN relaxation, 125 runs (160 atoms): 128 to 1,288 s each on 16 vCPUs (AMD EPYC, Intel Xeon).", "HSE06 single point, 4 runs (160 atoms): 514 to 918 s each on 16 vCPUs (AMD EPYC, Intel Xeon)."]}